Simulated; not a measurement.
{"formula": "ScNbO4", "space_group": "C2/m", "property": "lattice thermal conductivity", "of": {"temperature_K": 300}, "method": {"name": "the phonons' Boltzmann equation with three-phonon, four-phonon and isotope scattering, and wave-like tunnelling between branches, on forces from r²SCAN", "program": "The DFT code, phono3py 4.13 and FourPhonon 1.3, with our own scripts for the force constants", "known_error": "In our test of r²SCAN near 300 K on 44 crystals that are bonded in three dimensions, it lay typically 13% above single crystals' measured values and 50% above polycrystals', and one in ten was off by a factor of 2."}, "notes": ["The crystal is taken as perfectly ordered, and any mixing of its elements on one kind of site, as in a solid solution, would usually lower the conductivity, and greatly if their masses differ widely.", "The conductivity is a mean over directions, for the perfect lattice as it is at 0 K, whether or not that survives to this temperature.", "The force constants were fitted to the forces in 118 randomly displaced supercells, with Born charges found by perturbation theory with r²SCAN.", "The strongest bonds set the cubic forces' share, which says little of a loosely held atom.", "The carriers' medians are weighted by the heat that each mode carries, and that of the free path needn't be the product of the other two. These medians follow whichever modes still carry the heat, so more scattering can raise them.", "The carriers' speed along a direction is only its part that way, and the figures that name no direction are of the mean.", "Branches are counted from the lowest at each wavevector.", "The phonons' mesh has 910 wavevectors, and a listed mode's share of the heat is that of all its equivalent wavevectors together. The modes nearest Γ also stand for the longer waves that the mesh misses, so their shares, and those of the lowest frequencies, depend on the mesh.", "Tunnelling between branches is in the conductivity, and is left out of the shares of the heat and of the medians.", "Wavevectors q are in the reciprocal axes of the conventional cell.", "The remaining notes are on the crystal's structure and ground state.", "In a wide-gap oxide of Ti, V, Nb, Ta, Mo or W, the gap in r²SCAN is typically 0 to 15% below the measured edge of absorption, by our tests."], "structure": {"cell": {"a": 12.87, "b": 3.901, "c": 6.855, "beta": 107.11}, "sites": [["Sc", "4i", 0.1982, 0, 0.3022], ["Nb", "4i", 0.1015, 0, 0.7195], ["O", "4i", 0.0517, 0, 0.3658], ["O", "4i", 0.1358, 0, 0.9945], ["O", "4i", 0.25, 0, 0.6445], ["O", "4i", 0.3698, 0, 0.3013]], "relaxed_in": "r²SCAN", "starting_structure": "a calculated one from the Open Quantum Materials Database"}, "values": {"conductivity_W_per_m_K": 9.3, "conductivity_by_axis_W_per_m_K": {"a": 7.6, "b": 14, "c": 6.6}, "isotopically_pure_conductivity_W_per_m_K": 9.3, "conductivity_in_100_nm_grains_W_per_m_K": 6.2, "conductivity_by_axis_within_one_100_nm_grain_W_per_m_K": {"a": 4.7, "b": 9.6, "c": 4.2}, "frequency_below_which_heat_is_carried_in_100_nm_grains_cm-1": {"50%": 101, "90%": 347}, "percent_of_heat_by_the_lowest_three_branches_in_100_nm_grains": 62, "lattice_thermal_diffusivity_mm2_per_s": 4.1, "isochoric_heat_capacity_MJ_per_m3_K": 2.27, "heat_carriers": {"median_free_path_nm": 41, "median_speed_km_per_s": 3.5, "median_lifetime_ps": 8.5, "percent_of_heat_capacity_that_carries_half_the_heat": 1.2}, "heat_carriers_along_the_best_direction": {"median_speed_km_per_s": 3.0, "median_lifetime_ps": 7.2, "percent_of_heat_capacity_that_carries_half_the_heat": 1.3}, "heat_carriers_along_the_worst_direction": {"median_speed_km_per_s": 2.5, "median_lifetime_ps": 9.9, "percent_of_heat_capacity_that_carries_half_the_heat": 0.41}, "frequency_below_which_heat_is_carried_cm-1": {"50%": 75, "90%": 283}, "percent_of_heat_by_frequency_cm-1": {"0 to 50": 28, "50 to 100": 36, "100 to 150": 15, "150 to 200": 4, "200 to 250": 3, "250 to 300": 4, "300 to 350": 2, "350 to 400": 2, "over 400": 5}, "percent_of_heat_by_branch": {"1": 35, "2": 26, "3": 14, "4": 4, "5": 2, "6": 1, "7 to 36": 18}, "modes_that_carry_the_most_heat": [{"branch": 1, "at": "q = (1/5, 0, 0)", "equivalent_wavevectors": 2, "frequency_cm-1": 17, "speed_km_per_s": 3.1, "lifetime_ps": 340, "percent_of_heat": 3.1}, {"branch": 2, "at": "q = (0, 1/13, 0)", "equivalent_wavevectors": 2, "frequency_cm-1": 22, "speed_km_per_s": 3.5, "lifetime_ps": 180, "percent_of_heat": 2.8}, {"branch": 1, "at": "q = (0, 1/13, 0)", "equivalent_wavevectors": 2, "frequency_cm-1": 18, "speed_km_per_s": 2.9, "lifetime_ps": 220, "percent_of_heat": 2.3}, {"branch": 2, "at": "q = (0, 0, 1/7)", "equivalent_wavevectors": 2, "frequency_cm-1": 21, "speed_km_per_s": 2.8, "lifetime_ps": 200, "percent_of_heat": 2.0}, {"branch": 1, "at": "q = (0, 1/13, 1/7)", "equivalent_wavevectors": 4, "frequency_cm-1": 30, "speed_km_per_s": 3.2, "lifetime_ps": 90, "percent_of_heat": 2.0}, {"branch": 1, "at": "q = (1/5, 1/13, 0)", "equivalent_wavevectors": 4, "frequency_cm-1": 29, "speed_km_per_s": 4.3, "lifetime_ps": 49, "percent_of_heat": 1.8}, {"branch": 3, "at": "q = (1/5, 0, 0)", "equivalent_wavevectors": 2, "frequency_cm-1": 42, "speed_km_per_s": 7.6, "lifetime_ps": 26, "percent_of_heat": 1.4}, {"branch": 2, "at": "q = (1/5, 0, 0)", "equivalent_wavevectors": 2, "frequency_cm-1": 21, "speed_km_per_s": 4.8, "lifetime_ps": 64, "percent_of_heat": 1.4}], "heat_capacity_weighted_anharmonic_linewidth_percent_of_frequency": 2.1, "cubic_forces_at_classical_thermal_displacements_percent_of_harmonic": 14, "four_phonon_percent_of_heat_carrying_phonons_scattering": 8, "tunnelling_percent_of_conductivity": 5}, "ground_state": {"method": "r²SCAN", "program": "dft", "energy_above_hull_meV_per_atom": 21, "magnetic_order": "none"}, "notes_on_the_results": {"notes": ["The conductivity would be 8% higher without four-phonon scattering, and 1% lower in the relaxation-time approximation.", "Our own correction for the longest sound waves, which phono3py's mesh samples poorly, gives 11% of the conductivity.", "The grains' walls are taken to scatter every phonon. The conductivity in grains includes 0.46 W/(m K) of tunnelling, which was calculated again with the walls' scattering added to the modes' widths. The values by axis within one grain include tunnelling.", "Tunnelling isn't calculated again for the mean values without four-phonon scattering and with one isotope of each element, but is held at 0.46 W/(m K).", "By the fitted force constants, the lowest optical mode at Γ is 88 cm⁻¹, moving the atoms mostly along b, with 90% of its kinetic energy on Nb; and the lowest mode of the waves that double the cell, at q = (0, 0, 1/2), is 48 cm⁻¹, moving the atoms mostly along b, with 59% of its kinetic energy on Nb, 25% on O and 16% on Sc. A mode can be low because its atoms are heavy, so these shares needn't show which atom is held most loosely.", "A separate calculation of its harmonic spectrum, by frozen waves, found no imaginary mode at its own wavevectors.", "The remaining notes are on the crystal's structure and ground state.", "The crystal lies 21 meV per atom above another structure of this formula, one from the Materials Project in space group P2/c."]}, "run_times": {"this_property": ["Drawing of randomly displaced supercells: 2 s on 4 vCPUs (AMD EPYC).", "r²SCAN single point, 100 runs: from 9 s (36 atoms, 4 k-points) to 29 s (60 atoms, 4 k-points) on 4 vCPUs (AMD EPYC), summing to 33 min.", "r²SCAN single point, 22 runs (60 atoms): from 10 s (2×2×2 k-mesh) to 19 s (12 k-points) on 16 vCPUs (AMD EPYC), summing to 4.8 min.", "r²SCAN DFPT permittivity and Born charges with their ground state (12 atoms, 72 k-points, further k-points of its own for the field's response): 11 s on 16 vCPUs (AMD EPYC).", "phono3py and FourPhonon, phonon Boltzmann transport with three-phonon scattering and randomly sampled four-phonon processes, after a fit of force constants to given forces (12 atoms, 910 three-phonon q-points): 9.6 min on 16 vCPUs (AMD EPYC).", "Together these used 6.1 vCPU-hours."]}}